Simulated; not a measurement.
{"material": "Ti₃Pt₅ on Ga₂AsSb(001)", "family": "metallic compounds on III–V and II–VI semiconductors", "design": {"semiconductor": "Ga2AsSb", "face": "(001)", "contact": "Ti3Pt5"}, "name": "Ti₃Pt₅ on Ga₂AsSb(001)", "semiconductor": "Ga2AsSb", "semiconductor_face": "(001)", "contact": "Ti3Pt5", "contact_structure": "relaxed from COD 1522192", "contact_space_group": "Ibam", "spin": "none, so any magnetic order is left out", "terminating_element": null, "segregated_element": null, "method": "Periodic cells of alternating semiconductor and contact, each with two interfaces and its own orientation of the contact, which takes the strain. The learned potential PET-MAD chose each cell's endings and arrangement. Our DFT code then relaxed all but the semiconductor's middle in r²SCAN (PAW, 480 eV). A barrier joins r²SCAN's Fermi level to the bulk's HSE06 band edges through the electrostatic potential in that middle, with spin–orbit coupling in the valence edge. It and the interface energy are means of the cell's two interfaces. The interface energy is against the bulk semiconductor and the strained contact, whose strain energy is the learned potential's, at the chemical potentials given, which are in the middle of any range that is left free, and against the pure element for any added atoms. That with no reservoir has each cell at the potentials that favour it least, of those that the two crystals allow with the difference between the two mixed elements held as given. A relaxation has settled once its forces are under 0.12 eV/Å and the next step promises under 0.03 eV, or once they are under 0.35 eV/Å and two steps have gained under 0.03 eV.", "check_against_measurements": {"summary": "This method failed its comparison with measurements on such contacts. Against 47 published barriers of cleanly laid contacts on III–V crystals, nearly all pure metals and two on an antimony-covered face, it was 0.30 eV off (root mean square), and 0.19 eV too low on average. The difference between two contacts on one crystal was 0.22 eV off, which is worse than the 0.17 eV of predicting none, though the difference between two semiconductors under one metal did beat that. These compounds, the ordered alloys and interface energies are unchecked. So these values are this method's, and aren't known to be a real contact's.", "properties": {}}, "notes": ["with one cell, the barrier is that of the arrangement found, and another search could give a different one", "arsenic's chemical potential is against its layers as r²SCAN relaxed them, which lie much further apart than in grey arsenic", "every interface is clean and at 0 K; the search lets the outer 3 to 4 Å of each crystal mix, which for a reactive metal can take up most or all of the contact, as that may be only 11 Å thick", "the search is short and can miss the lowest arrangement, and the barriers have no image lowering or band bending", "the k-mesh is shifted to leave out the zone's centre, so states at a band's very edge aren't sampled; a negative barrier means that the Fermi level lies in the band, and its size is rough", "VASP supplied the band edges' small steps from the k-mesh to the true extrema, and the spin–orbit shift", "the two mixed elements' chemical potentials differ as the energies of formation of GaAs and GaSb do, or as nearly as the contact allows", "Ga₂AsSb is an ordered crystal, which stands for the alloy with equal parts", "a parent compound's calculated gap is 0.2 to 0.4 eV too narrow, so this crystal's is probably narrower than the real alloy's"], "caution": "Some of these results are doubtful; see the notes after them.", "electron_barrier_eV": 0.18, "hole_barrier_eV": 0.23, "hse06_band_gap_eV": 0.41, "interface_energy_J_per_m2": 0.83, "interface_energy_with_no_reservoir_J_per_m2": 1.43, "values_are": "means over the cells", "cells_without_a_result": 0, "barrier_standard_error_eV": 0.14, "barrier_standard_error_is": "from the 0.14 eV by which such a contact's cells usually scatter", "chemical_potentials_against_the_elements_eV": {"Ga": -0.2, "As": -0.63, "Sb": -0.2, "Ti": -1.37, "Pt": -0.82}, "cells": [{"contact_face": "(110)", "contact_strains_percent": [2.2, 1.6], "area_angstrom2": 104.6, "formula": "As24Ga56Pt61Sb24Ti32", "electron_barrier_eV": 0.18, "hole_barrier_eV": 0.23, "interface_energy_J_per_m2": 0.83, "rough_electron_barriers_at_the_semiconductors_upper_and_lower_faces_from_the_field_in_its_middle_eV": [0.23, 0.12], "k_mesh": [4, 2, 1], "largest_force_eV_per_angstrom": 0.088, "relaxation_settled": true, "thickest_mixed_layer_angstrom": 0.8, "contact_atoms": 93, "contact_atoms_over_3.6_angstrom_from_the_semiconductors": 53, "structure_from_the_learned_potential": {"lattice_angstrom": [[8.351, 0.0, 0.0], [0.0, 12.527, 0.0], [3.998, -6.14, 38.816]], "species": ["Pt", "Pt", "Pt", "Pt", "Pt", "Pt", "Ti", "Ti", "Pt", "Pt", "Pt", "Pt", "Ti", "Ti", "Pt", "Pt", "Pt", "Pt", "Pt", "Pt", "Ti", "Ti", "Pt", "Pt", "Ga", "Ga", "Ga", "Ga", "Sb", "Pt", "Ga", "Sb", "Ga", "Sb", "Sb", "Sb", "Sb", "Ga", "Ga", "Ga", "Ga", "Ga", "Ga", "As", "As", "As", "As", "As", "As", "Ga", "Ga", "Ga", "Ga", "Ga", "Ga", "Sb", "Sb", "Sb", "Sb", "Sb", "Sb", "Ga", "Ga", "Ga", "Ga", "Ga", "Ga", "As", "As", "As", "As", "As", "As", "Ga", "Ga", "Ga", "Ga", "Ga", "Ga", "Sb", "Sb", "Sb", "Sb", "Sb", "Sb", "Ga", "Ga", "Ga", "Ga", "Ga", "Ga", "As", "As", "As", "As", "As", "As", "Ga", "Ga", "Ga", "Ga", "Ga", "Ga", "Sb", "Sb", "Sb", "Sb", "Sb", "Sb", "Ga", "Ga", "Ga", "Ga", "Ga", "Ga", "As", "As", "As", "As", "As", "As", "Ga", "Ga", "Ga", "Ga", "Ga", "Ga", "Ga", "Ga", "Pt", "Pt", "Ti", "Ti", "Pt", "Pt", "Pt", "Pt", "Pt", "Pt", "Ti", "Ti", "Pt", "Pt", "Pt", "Pt", "Ti", "Ti", "Pt", "Pt", "Pt", "Pt", "Pt", "Pt", "Ti", "Ti", "Pt", "Pt", "Ti", "Ti", "Ti", "Ti", "Pt", "Pt", "Ti", "Ti", "Pt", "Pt", "Pt", "Pt", "Pt", "Pt", "Ti", "Ti", "Pt", "Pt", "Pt", "Pt", "Ti", "Ti", "Pt", "Pt", "Pt", "Pt", "Pt", "Pt", "Ti", "Ti", "Pt", "Pt", "Ti", "Ti", "Ti", "Ti", "Pt", "Pt", "Ti", "Ti"], "cartesian_positions_angstrom": [[6.254, 11.936, -15.727], [2.07, 11.939, -15.715], [6.242, 5.763, -15.563], [2.094, 5.777, -15.549], [4.161, 1.403, -15.544], [8.328, 7.672, -15.256], [8.336, 1.225, -14.803], [4.164, 7.53, -14.549], [6.228, 3.131, -14.56], [2.104, 3.142, -14.562], [2.049, 9.328, -14.358], [6.234, 9.333, -14.325], [8.348, 5.033, -14.191], [4.177, 11.507, -14.203], [8.299, 11.297, -13.769], [4.168, 4.955, -13.531], [6.237, 0.679, -13.282], [2.092, 0.706, -13.281], [6.479, 6.831, -12.981], [1.898, 6.842, -12.955], [4.169, 2.231, -13.074], [8.328, 8.718, -12.778], [8.346, 2.822, -12.6], [4.132, 9.525, -12.43], [1.994, 10.926, -12.288], [6.384, 4.379, -12.276], [1.962, 4.378, -12.271], [6.279, 10.869, -12.141], [4.216, 7.061, -11.51], [4.182, 12.27, -11.413], [5.987, 1.424, -10.922], [8.373, 6.473, -10.784], [2.359, 1.423, -10.914], [4.185, 3.654, -10.604], [0.037, 10.439, -10.32], [-0.008, 2.211, -9.957], [3.426, 9.923, -9.896], [4.227, 12.302, -8.862], [8.366, 8.285, -8.722], [8.36, 4.513, -8.7], [8.379, 12.478, -8.559], [4.196, 7.579, -8.547], [4.181, 5.074, -8.339], [6.221, -0.042, -7.323], [6.296, 4.274, -7.287], [6.28, 8.301, -7.342], [2.183, 12.51, -7.325], [2.07, 4.272, -7.288], [2.07, 8.27, -7.288], [6.251, 10.4, -5.929], [6.261, 2.099, -5.945], [6.294, 6.301, -5.871], [2.1, 10.412, -5.929], [2.09, 2.098, -5.942], [2.057, 6.272, -5.849], [0.0, 10.439, -4.326], [8.351, 2.088, -4.326], [0.0, 6.264, -4.326], [4.176, 10.439, -4.326], [4.176, 2.088, -4.326], [4.176, 6.264, -4.326], [0.0, 0.0, -2.748], [8.351, 4.176, -2.748], [8.351, 8.351, -2.748], [4.176, 12.527, -2.748], [4.176, 4.176, -2.748], [4.176, 8.351, -2.748], [6.264, 0.0, -1.374], [6.264, 4.176, -1.374], [6.264, 8.351, -1.374], [2.088, 12.527, -1.374], [2.088, 4.176, -1.374], [2.088, 8.351, -1.374], [6.264, 10.439, 0.0], [6.264, 2.088, 0.0], [6.264, 6.264, 0.0], [2.088, 10.439, 0.0], [2.088, 2.088, 0.0], [2.088, 6.264, 0.0], [0.0, 10.439, 1.579], [8.351, 2.088, 1.579], [0.0, 6.264, 1.579], [4.176, 10.439, 1.579], [4.176, 2.088, 1.579], [4.176, 6.264, 1.579], [0.0, 0.0, 3.158], [8.351, 4.176, 3.158], [8.351, 8.351, 3.158], [4.176, 12.527, 3.158], [4.176, 4.176, 3.158], [4.176, 8.351, 3.158], [6.264, 0.0, 4.531], [6.264, 4.176, 4.531], [6.264, 8.351, 4.531], [2.088, 12.527, 4.531], [2.088, 4.176, 4.531], [2.088, 8.351, 4.531], [6.306, 10.476, 5.952], [6.301, 2.059, 5.937], [6.239, 6.259, 5.846], [2.021, 10.474, 5.957], [2.123, 2.065, 5.93], [2.05, 6.257, 5.848], [4.14, 6.199, 7.368], [8.311, 6.234, 7.408], [4.169, 10.662, 7.456], [0.053, 1.882, 7.537], [4.222, 1.994, 7.565], [-0.017, 10.559, 7.713], [4.096, 8.426, 8.664], [8.311, 4.08, 8.878], [8.3, 8.282, 9.023], [4.147, 4.145, 9.02], [4.288, 0.013, 9.401], [0.225, 0.064, 9.628], [6.014, 8.242, 10.145], [2.186, 8.3, 10.165], [1.972, 4.165, 10.267], [6.298, 4.125, 10.306], [2.446, 12.117, 11.08], [5.923, 11.859, 11.315], [5.608, 6.196, 11.41], [2.49, 6.253, 11.428], [8.159, 7.92, 12.001], [8.153, 0.808, 12.034], [2.057, 9.578, 12.32], [5.825, 9.383, 12.382], [2.076, 3.174, 12.495], [5.939, 3.138, 12.521], [8.074, 10.579, 12.704], [4.026, 4.952, 12.95], [8.149, 5.368, 13.214], [3.994, 11.553, 13.15], [2.073, 0.802, 13.327], [5.922, 0.78, 13.425], [1.707, 7.061, 13.628], [6.23, 7.056, 13.652], [8.187, 2.758, 13.736], [3.927, 8.981, 13.956], [3.989, 2.594, 14.449], [8.155, 8.879, 14.577], [1.838, 10.882, 14.713], [1.852, 4.535, 14.785], [6.058, 10.853, 14.798], [6.15, 4.52, 14.813], [8.167, 0.18, 14.952], [3.968, 6.522, 15.064], [3.971, 0.047, 15.644], [8.161, 6.287, 15.766], [1.83, 1.923, 15.838], [6.118, 1.93, 15.883], [1.958, 8.288, 16.015], [6.001, 8.288, 16.036], [8.163, 3.547, 16.431], [3.976, 9.865, 16.5], [8.161, 10.561, 16.684], [3.983, 4.248, 16.642], [6.051, 5.768, 17.17], [1.896, 12.058, 17.137], [1.911, 5.77, 17.17], [6.065, 12.062, 17.149], [3.981, 7.252, 17.7], [8.163, 1.007, 17.615], [3.982, 1.752, 17.834], [8.154, 8.036, 17.868], [6.088, 3.287, 18.282], [1.885, 9.641, 18.38], [1.87, 3.276, 18.263], [6.086, 9.65, 18.393], [8.159, 5.262, 18.611], [3.98, 11.595, 18.649], [3.981, 4.985, 19.28], [8.161, 11.372, 19.334], [1.847, 7.032, 19.538], [6.072, 0.796, 19.573], [1.897, 0.794, 19.571], [6.122, 7.033, 19.541], [8.158, 2.749, 19.828], [3.982, 9.075, 19.803], [3.982, 2.488, 20.507], [8.16, 8.824, 20.46], [6.073, 4.431, 20.756], [1.873, 10.811, 20.846], [1.884, 4.427, 20.742], [6.102, 10.821, 20.857], [8.158, 6.029, 21.216], [3.984, 12.356, 21.312], [8.161, 0.578, 21.548], [3.986, 6.77, 21.402], [6.052, 8.286, 21.88], [1.897, 2.04, 22.033], [1.915, 8.283, 21.88], [6.066, 2.037, 22.029], [3.985, 9.812, 22.404], [8.157, 3.547, 22.511], [3.982, 4.229, 22.634], [8.162, 10.546, 22.668]]}, "structure_relaxed_in_r2scan": {"lattice_angstrom": [[8.351, 0.0, 0.0], [0.0, 12.527, 0.0], [4.009, -6.125, 38.771]], "species": ["Pt", "Pt", "Pt", "Pt", "Pt", "Pt", "Ti", "Ti", "Pt", "Pt", "Pt", "Pt", "Ti", "Ti", "Pt", "Pt", "Pt", "Pt", "Pt", "Pt", "Ti", "Ti", "Pt", "Pt", "Ga", "Ga", "Ga", "Ga", "Sb", "Pt", "Ga", "Sb", "Ga", "Sb", "Sb", "Sb", "Sb", "Ga", "Ga", "Ga", "Ga", "Ga", "Ga", "As", "As", "As", "As", "As", "As", "Ga", "Ga", "Ga", "Ga", "Ga", "Ga", "Sb", "Sb", "Sb", "Sb", "Sb", "Sb", "Ga", "Ga", "Ga", "Ga", "Ga", "Ga", "As", "As", "As", "As", "As", "As", "Ga", "Ga", "Ga", "Ga", "Ga", "Ga", "Sb", "Sb", "Sb", "Sb", "Sb", "Sb", "Ga", "Ga", "Ga", "Ga", "Ga", "Ga", "As", "As", "As", "As", "As", "As", "Ga", "Ga", "Ga", "Ga", "Ga", "Ga", "Sb", "Sb", "Sb", "Sb", "Sb", "Sb", "Ga", "Ga", "Ga", "Ga", "Ga", "Ga", "As", "As", "As", "As", "As", "As", "Ga", "Ga", "Ga", "Ga", "Ga", "Ga", "Ga", "Ga", "Pt", "Pt", "Ti", "Ti", "Pt", "Pt", "Pt", "Pt", "Pt", "Pt", "Ti", "Ti", "Pt", "Pt", "Pt", "Pt", "Ti", "Ti", "Pt", "Pt", "Pt", "Pt", "Pt", "Pt", "Ti", "Ti", "Pt", "Pt", "Ti", "Ti", "Ti", "Ti", "Pt", "Pt", "Ti", "Ti", "Pt", "Pt", "Pt", "Pt", "Pt", "Pt", "Ti", "Ti", "Pt", "Pt", "Pt", "Pt", "Ti", "Ti", "Pt", "Pt", "Pt", "Pt", "Pt", "Pt", "Ti", "Ti", "Pt", "Pt", "Ti", "Ti", "Ti", "Ti", "Pt", "Pt", "Ti", "Ti"], "cartesian_positions_angstrom": [[6.26, 11.968, -15.716], [2.025, 11.971, -15.713], [6.186, 5.806, -15.55], [2.121, 5.82, -15.535], [4.146, 1.399, -15.504], [8.314, 7.689, -15.247], [8.317, 1.248, -14.801], [4.146, 7.557, -14.56], [6.208, 3.16, -14.581], [2.094, 3.172, -14.59], [2.014, 9.349, -14.372], [6.252, 9.348, -14.356], [8.327, 5.047, -14.214], [4.155, 11.524, -14.197], [8.296, 11.304, -13.78], [4.154, 4.981, -13.54], [6.234, 0.717, -13.261], [2.058, 0.738, -13.281], [6.479, 6.854, -12.99], [1.861, 6.883, -12.964], [4.153, 2.254, -13.056], [8.306, 8.742, -12.764], [8.331, 2.816, -12.621], [4.118, 9.525, -12.454], [1.969, 10.939, -12.267], [6.373, 4.386, -12.301], [1.941, 4.403, -12.31], [6.271, 10.885, -12.172], [4.2, 7.082, -11.519], [4.148, 12.266, -11.487], [5.911, 1.428, -10.881], [8.358, 6.458, -10.848], [2.392, 1.456, -10.91], [4.164, 3.687, -10.624], [-0.0, 10.437, -10.344], [-0.01, 2.143, -9.985], [3.498, 9.944, -9.881], [4.272, 12.35, -8.894], [8.367, 8.265, -8.752], [8.358, 4.431, -8.71], [8.39, 12.458, -8.544], [4.21, 7.571, -8.546], [4.18, 5.066, -8.303], [6.235, -0.05, -7.311], [6.302, 4.257, -7.27], [6.294, 8.292, -7.323], [2.202, 12.49, -7.335], [2.061, 4.246, -7.268], [2.068, 8.268, -7.292], [6.254, 10.388, -5.927], [6.273, 2.086, -5.943], [6.299, 6.295, -5.866], [2.099, 10.4, -5.935], [2.082, 2.07, -5.946], [2.056, 6.267, -5.853], [0.0, 10.439, -4.326], [8.351, 2.088, -4.326], [0.0, 6.264, -4.326], [4.176, 10.439, -4.326], [4.176, 2.088, -4.326], [4.176, 6.264, -4.326], [0.0, 0.0, -2.748], [8.351, 4.176, -2.748], [8.351, 8.351, -2.748], [4.176, 12.527, -2.748], [4.176, 4.176, -2.748], [4.176, 8.351, -2.748], [6.264, 0.0, -1.374], [6.264, 4.176, -1.374], [6.264, 8.351, -1.374], [2.088, 12.527, -1.374], [2.088, 4.176, -1.374], [2.088, 8.351, -1.374], [6.264, 10.439, 0.0], [6.264, 2.088, 0.0], [6.264, 6.264, 0.0], [2.088, 10.439, 0.0], [2.088, 2.088, 0.0], [2.088, 6.264, 0.0], [0.0, 10.439, 1.579], [8.351, 2.088, 1.579], [0.0, 6.264, 1.579], [4.176, 10.439, 1.579], [4.176, 2.088, 1.579], [4.176, 6.264, 1.579], [0.0, 0.0, 3.158], [8.351, 4.176, 3.158], [8.351, 8.351, 3.158], [4.176, 12.527, 3.158], [4.176, 4.176, 3.158], [4.176, 8.351, 3.158], [6.264, 0.0, 4.531], [6.264, 4.176, 4.531], [6.264, 8.351, 4.531], [2.088, 12.527, 4.531], [2.088, 4.176, 4.531], [2.088, 8.351, 4.531], [6.317, 10.482, 5.957], [6.297, 2.061, 5.92], [6.234, 6.258, 5.872], [2.024, 10.482, 5.966], [2.13, 2.07, 5.912], [2.061, 6.255, 5.873], [4.142, 6.202, 7.432], [8.314, 6.248, 7.429], [4.18, 10.661, 7.455], [0.056, 1.937, 7.482], [4.224, 1.971, 7.535], [-0.008, 10.634, 7.703], [4.102, 8.455, 8.729], [8.304, 4.092, 8.897], [8.311, 8.347, 8.974], [4.143, 4.091, 9.025], [4.265, 0.004, 9.412], [0.191, 0.183, 9.588], [6.075, 8.255, 10.208], [2.15, 8.313, 10.22], [1.975, 4.099, 10.296], [6.286, 4.063, 10.339], [2.47, 12.064, 11.141], [5.926, 11.788, 11.417], [5.646, 6.163, 11.421], [2.469, 6.216, 11.421], [8.128, 7.818, 12.094], [8.17, 0.835, 12.008], [1.974, 9.518, 12.43], [5.895, 9.362, 12.488], [2.087, 3.145, 12.554], [5.912, 3.099, 12.575], [8.072, 10.799, 12.8], [4.02, 4.969, 12.974], [8.136, 5.31, 13.253], [3.985, 11.505, 13.16], [2.046, 0.757, 13.356], [5.95, 0.731, 13.464], [1.706, 7.028, 13.645], [6.201, 7.013, 13.695], [8.179, 2.718, 13.773], [3.922, 8.927, 13.995], [3.994, 2.545, 14.478], [8.141, 8.862, 14.566], [1.845, 10.847, 14.76], [1.856, 4.502, 14.828], [6.021, 10.796, 14.865], [6.119, 4.471, 14.866], [8.167, 0.15, 14.98], [3.951, 6.472, 15.08], [3.956, 0.035, 15.662], [8.148, 6.273, 15.728], [1.804, 1.884, 15.866], [6.151, 1.882, 15.91], [1.954, 8.246, 16.04], [5.984, 8.241, 16.075], [8.159, 3.557, 16.421], [3.964, 9.861, 16.515], [8.153, 10.554, 16.666], [3.972, 4.242, 16.645], [6.063, 5.751, 17.172], [1.888, 12.053, 17.159], [1.877, 5.753, 17.171], [6.056, 12.057, 17.166], [3.968, 7.22, 17.704], [8.156, 1.03, 17.656], [3.974, 1.746, 17.843], [8.146, 8.011, 17.86], [6.078, 3.299, 18.265], [1.845, 9.663, 18.362], [1.866, 3.292, 18.251], [6.107, 9.673, 18.379], [8.149, 5.242, 18.647], [3.972, 11.572, 18.677], [3.973, 4.999, 19.293], [8.154, 11.391, 19.316], [1.824, 7.04, 19.523], [6.042, 0.796, 19.571], [1.91, 0.793, 19.565], [6.124, 7.042, 19.526], [8.15, 2.728, 19.815], [3.975, 9.051, 19.748], [3.972, 2.504, 20.479], [8.153, 8.854, 20.419], [6.089, 4.422, 20.747], [1.872, 10.813, 20.85], [1.856, 4.419, 20.74], [6.094, 10.822, 20.862], [8.15, 6.061, 21.201], [3.979, 12.374, 21.311], [8.155, 0.566, 21.499], [3.976, 6.794, 21.364], [6.062, 8.298, 21.851], [1.879, 2.063, 21.998], [1.894, 8.297, 21.85], [6.07, 2.06, 21.994], [3.981, 9.794, 22.365], [8.149, 3.587, 22.512], [3.978, 4.239, 22.585], [8.158, 10.554, 22.635]]}}], "notes_on_the_results": {"notes": ["at electron barriers under 0.19 eV the Fermi level is inside r²SCAN's own conduction band, whose electrons may hold the barrier up", "the search could add or remove atoms at the chemical potentials given, as if from a reservoir, and the interface energy includes what that gained; had the two crystals been their only source, with pure elements left over or the alloy's proportions shifted, the same cells would give 1.43 J/m², or less if those elements reacted in turn", "along (001) this ordered alloy is a stack of pure planes, and the search tried only three of each face's four endings, so which parent compound's layer meets the contact, and a surplus of up to a plane, may come from that limit or from only a slight preference"]}, "run_times": ["structure search with the learned potential PET-MAD (197 atoms): 882 s on 16 vCPUs (Intel Xeon).", "r²SCAN relaxation in our DFT code (197 atoms): 371 s on 60 vCPUs (Intel Xeon).", "r²SCAN single point in our DFT code (197 atoms): 345 s on 60 vCPUs (AMD EPYC)."]}